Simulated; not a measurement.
{"formula": "Tl2Sm2NpS6", "space_group": "C2/m", "property": "refractive index and optical absorption", "method": {"name": "r²SCAN+rVV10 by independent particles, moved to HSE06's gap, without excitons, local fields, phonons or spin–orbit coupling", "program": "our DFT code", "known_error": "We have no test on magnets or with 4f electrons held in the core, and in our tests on 54 other crystals with direct gaps over 1.2 eV, it missed the refractive index measured below the gap by 3% on average."}, "notes": ["Spin–orbit coupling, which is left out, splits a partly filled f shell, and may change the gap and this spectrum markedly.", "The onsets share the error of HSE06's gap. We have no test on such magnets, and in our tests on four magnetic dioxides of actinides HSE06 missed the measured gap by 0.3 eV on average.", "The remaining notes are on the crystal's structure and ground state.", "Sm is calculated as trivalent, with its 4f electrons held in the core, so their moment and levels are left out. Its PAW file is pslibrary's, regenerated with an added f projector that was set by agreement with VASP.", "Sm's empty 4f level may really lie below the conduction band, and narrow the gap.", "A partly filled 5f shell has several states in r²SCAN, and a calculation can end in one that is up to 0.1 eV per atom above the lowest, with another gap and another ranking of the magnetic orders.", "The ground state's moments on neptunium are the spins alone, without the orbital moments that spin–orbit coupling brings. The real moments on neptunium, and their order, may be quite different, or they may vanish.", "r²SCAN puts the filled 5f levels of neptunium too high and the empty ones too low, so the real gap may be much wider than r²SCAN's.", "With spin–orbit coupling a gap in r²SCAN+rVV10 is usually too narrow, so it needn't be nearer the real one than the gap without.", "The ground state's values with spin–orbit coupling are our DFT code's without it, plus the changes that VASP finds in r²SCAN, since our DFT code can't add it with our PAW files that hold 4f electrons in the core.", "r²SCAN+rVV10 can choose the wrong magnetic order, or give one to a crystal that really has none."], "caution": "The crystal's structure or ground state is in some doubt; see the notes after the results.", "structure": {"cell": {"a": 7.025, "b": 12.147, "c": 7.786, "beta": 107.87}, "sites": [["Tl", "4g", 0, 0.1697, 0], ["Sm", "4h", 0, 0.3337, 0.5], ["Np", "2c", 0, 0, 0.5], ["S", "4i", 0.252, 0, 0.2988], ["S", "8j", 0.2282, 0.1622, 0.6992]], "relaxed_in": "r²SCAN+rVV10", "starting_structure": "a calculated one from the Alexandria database"}, "values": {"refractive_index_at_long_wavelengths": 2.42, "electronic_permittivity": 5.86, "refractive_index_at_589_nm": 2.58, "refractive_index_at_589_nm_by_polarisation": {"nearly perpendicular to the ab plane": 2.52, "along a": 2.59, "along b": 2.63}, "birefringence_at_long_wavelengths": 0.072, "birefringence_at_589_nm": 0.111, "abbe_number": null, "onset_of_direct_absorption_at_1_per_μm_eV": 2.57, "onset_above_band_gap_eV": 0.4, "onset_of_direct_absorption_at_10_per_μm_eV": 3.39, "direct_absorption_at_589_nm_per_μm": 0, "efficiency_of_an_ideal_solar_cell_0.5_μm_thick_by_direct_absorption_percent": 9.2}, "ground_state": {"method": "r²SCAN+rVV10", "program": "our DFT code", "energy_above_hull_meV_per_atom": 44, "magnetic_order_without_4f_moments": "antiferromagnetic"}, "notes_on_the_results": {"notes": ["Every transition is moved up by 0.94 eV, which makes the least direct gap 2.29 eV, as in HSE06. The band gap in HSE06 is 2.17 eV, and without phonons nothing is absorbed between the two.", "The transition across r²SCAN+rVV10's least direct gap is forbidden or nearly so: its Kane energy 2|p|²/m is under 0.01 eV. The first transition at that point whose mean Kane energy is 1 eV or more lies 2.39 eV higher.", "Some polarisation reaches 1 per μm at 2.49 eV, and at 2.85 eV all of them do, a spread of 0.36 eV. The first polarisation lies at 18° from b and the last at 16° from a, 85° apart. In between, the strongest absorption falls back to 1.5 per μm, at 2.66 eV.", "Up to 9 eV, the mean ε₂, smoothed by 0.1 eV, has peaks of 3.4 at 3.7 eV and 9.8 at 6.1 eV.", "The mean index rises by 0.1615 from 656 to 486 nm, for an Abbe number of 9.8, which doesn't count, since the crystal absorbs at or near those wavelengths.", "Sunlight (AM1.5G) offers 11.2 mA/cm² above the band gap of 2.17 eV, of which a film 500 nm thick on a mirror, with no reflection at its front, absorbs 5.4 by direct transitions. With only the radiative loss of a perfect absorber with that gap, a film's efficiency would be 9.2%.", "In a magnet one shift for all transitions is crude, and those within an ion's own shell, which colour many such crystals, are missing. With Tl and Np, spin–orbit coupling could lower the edge by anything from almost nothing to about 1.2 eV, and no value from this spectrum is corrected for that. If p, d or f levels of Tl and Np form a band edge, spin–orbit coupling mixes them, which can brighten a weak or forbidden transition, though not one that parity forbids, and can shrink the spread between polarisations. The 4f electrons of Sm are held in the core, so every transition from or to them is missing, and the real crystal can absorb light below these onsets. r²SCAN+rVV10 misplaces the f levels of Np, so the transitions from or to them are unreliable.", "The remaining notes are on the crystal's structure and ground state.", "The ground state's band edges weren't searched for again with spin–orbit coupling, so its gap with that may be too wide."]}, "run_times": {"this_property": ["Our DFT code, HSE06 single point with band energies, 2 runs (22 atoms, 12 k-points, bands at 9 k-points, spin-polarised): 12 to 21 min each on 32 vCPUs.", "Our DFT code, PBEsol+U single point, 2 runs (22 atoms, 4 k-points, spin-polarised): 9 to 99 s each on 4 vCPUs (AMD EPYC).", "Our DFT code, PBEsol+U search for the lowest filling of the orbitals (22 atoms, 4 k-points, spin-polarised, light settings): 54 s on 4 vCPUs (AMD EPYC).", "Our DFT code, r²SCAN+rVV10 single point with independent-particle optics (22 atoms, 72 k-points, 156 empty bands, k·p interpolation between the k-points, spin-polarised): 34 min on 32 vCPUs (Intel Xeon).", "Our DFT code, r²SCAN+rVV10 single point with independent-particle optics (22 atoms, 72 k-points, 1 k-point for the optics, 79 empty bands, spin-polarised): 11 min on 16 vCPUs (Intel Xeon).", "Together these used 39 vCPU-hours."]}}